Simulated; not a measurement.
{"formula": "Ca4PNSe", "space_group": "Cmcm", "property": "infrared spectrum", "method": {"name": "r²SCAN, from the harmonic vibrations at Γ and the Born charges", "program": "dft", "known_error": "In our tests of r²SCAN on 200 measured infrared and Raman lines of 41 crystals, half of the frequencies were within 1.6% and nine in ten within 7%, soft ones worst, but no intensity was compared with a measurement."}, "notes": ["Only a few kinds of bond are examined in naming a mode's motion, so it may also stretch others.", "The lines are at their harmonic, transverse frequencies, and a negative one is imaginary. Stability away from Γ wasn't calculated. Intensities are areas, averaged over directions and for a mole of the formula as it's written. A relative one has the largest as 100, and is null where symmetry forbids the line. Brackets give the direction of the field that is absorbed. Only the main shares of the kinetic energy are given.", "The remaining notes are on the crystal's structure and ground state.", "The gap in r²SCAN is typically 20 to 30% too narrow, by our tests."], "caution": "Some of these results are doubtful; see the notes after them.", "values": {"infrared_active_lines": 21, "strongest_line_cm-1": null, "as_calculated_for_the_unstable_structure": {"strongest_line_cm-1": 456, "its_intensity_km_per_mol": 1164, "total_intensity_km_per_mol": 5895, "highest_polar_longitudinal_frequency_cm-1": 526, "lines": [{"frequency_cm-1": -30, "symmetry": "B1u (∥ c)", "relative_intensity": 2, "raman_active": false, "kinetic_energy": "Ca 92%"}, {"frequency_cm-1": 43, "symmetry": "B3u (∥ a)", "relative_intensity": 7, "raman_active": false, "kinetic_energy": "Ca 88%"}, {"frequency_cm-1": 48, "symmetry": "Au", "relative_intensity": null, "raman_active": false, "kinetic_energy": "Ca 100%"}, {"frequency_cm-1": 84, "symmetry": "B1g", "relative_intensity": null, "raman_active": true, "kinetic_energy": "Ca 73%, Se 20%"}, {"frequency_cm-1": 87, "symmetry": "B1u (∥ c)", "relative_intensity": 31, "raman_active": false, "kinetic_energy": "Ca 56%, Se 41%"}, {"frequency_cm-1": 91, "symmetry": "B3u (∥ a)", "relative_intensity": 26, "raman_active": false, "kinetic_energy": "Ca 52%, Se 47%"}, {"frequency_cm-1": 95, "symmetry": "B3g", "relative_intensity": null, "raman_active": true, "kinetic_energy": "Se 94%"}, {"frequency_cm-1": 97, "symmetry": "B1g", "relative_intensity": null, "raman_active": true, "kinetic_energy": "Se 74%, Ca 19%"}, {"frequency_cm-1": 106, "symmetry": "B3g", "relative_intensity": null, "raman_active": true, "kinetic_energy": "Ca 80%, P 20%"}, {"frequency_cm-1": 126, "symmetry": "B1u (∥ c)", "relative_intensity": 0, "raman_active": false, "kinetic_energy": "Ca 60%, Se 28%"}, {"frequency_cm-1": 127, "symmetry": "B1g", "relative_intensity": null, "raman_active": true, "kinetic_energy": "Ca 95%"}, {"frequency_cm-1": 130, "symmetry": "B3g", "relative_intensity": null, "raman_active": true, "kinetic_energy": "Ca 92%"}, {"frequency_cm-1": 133, "symmetry": "Ag", "relative_intensity": null, "raman_active": true, "kinetic_energy": "Se 88%"}, {"frequency_cm-1": 135, "symmetry": "B3u (∥ a)", "relative_intensity": 4, "raman_active": false, "kinetic_energy": "Ca 79%, Se 20%"}, {"frequency_cm-1": 142, "symmetry": "Au", "relative_intensity": null, "raman_active": false, "kinetic_energy": "Ca 100%"}, {"frequency_cm-1": 144, "symmetry": "B2u (∥ b)", "relative_intensity": 17, "raman_active": false, "kinetic_energy": "Se 53%, Ca 41%"}, {"frequency_cm-1": 158, "symmetry": "B1u (∥ c)", "relative_intensity": 34, "raman_active": false, "kinetic_energy": "P 57%, Ca 42%"}, {"frequency_cm-1": 164, "symmetry": "B1g", "relative_intensity": null, "raman_active": true, "kinetic_energy": "P 86%"}, {"frequency_cm-1": 164, "symmetry": "B3u (∥ a)", "relative_intensity": 26, "raman_active": false, "kinetic_energy": "P 57%, Ca 39%"}, {"frequency_cm-1": 184, "symmetry": "B3g", "relative_intensity": null, "raman_active": true, "kinetic_energy": "P 74%, Ca 22%"}, {"frequency_cm-1": 186, "symmetry": "B2u (∥ b)", "relative_intensity": 0, "raman_active": false, "kinetic_energy": "Ca 73%, Se 17%"}, {"frequency_cm-1": 191, "symmetry": "B1u (∥ c)", "relative_intensity": 2, "raman_active": false, "kinetic_energy": "Ca 91%"}, {"frequency_cm-1": 195, "symmetry": "Ag", "relative_intensity": null, "raman_active": true, "kinetic_energy": "Ca 85%"}, {"frequency_cm-1": 200, "symmetry": "B3u (∥ a)", "relative_intensity": 6, "raman_active": false, "kinetic_energy": "Ca 82%, P 16%"}, {"frequency_cm-1": 223, "symmetry": "Ag", "relative_intensity": null, "raman_active": true, "kinetic_energy": "Ca 77%"}, {"frequency_cm-1": 233, "symmetry": "B2u (∥ b)", "relative_intensity": 65, "raman_active": false, "kinetic_energy": "P 76%, Ca 19%"}, {"frequency_cm-1": 244, "symmetry": "B2u (∥ b)", "relative_intensity": 17, "raman_active": false, "kinetic_energy": "Ca 92%"}, {"frequency_cm-1": 255, "symmetry": "Ag", "relative_intensity": null, "raman_active": true, "kinetic_energy": "P 78%, Ca 22%"}, {"frequency_cm-1": 259, "symmetry": "B2u (∥ b)", "relative_intensity": 3, "raman_active": false, "kinetic_energy": "Ca 99%"}, {"frequency_cm-1": 259, "symmetry": "Au", "relative_intensity": null, "raman_active": false, "kinetic_energy": "Ca 100%", "motion": "stretches Ca–N"}, {"frequency_cm-1": 265, "symmetry": "B1u (∥ c)", "relative_intensity": 8, "raman_active": false, "kinetic_energy": "Ca 83%"}, {"frequency_cm-1": 265, "symmetry": "B3u (∥ a)", "relative_intensity": 7, "raman_active": false, "kinetic_energy": "Ca 83%"}, {"frequency_cm-1": 334, "symmetry": "Ag", "relative_intensity": null, "raman_active": true, "kinetic_energy": "N 90%", "motion": "stretches Ca–N"}, {"frequency_cm-1": 356, "symmetry": "B2u (∥ b)", "relative_intensity": 48, "raman_active": false, "kinetic_energy": "N 76%, Ca 20%", "motion": "stretches Ca–N"}, {"frequency_cm-1": 394, "symmetry": "B2u (∥ b)", "relative_intensity": 0, "raman_active": false, "kinetic_energy": "Ca 99%"}, {"frequency_cm-1": 455, "symmetry": "B3u (∥ a)", "relative_intensity": 100, "raman_active": false, "kinetic_energy": "N 80%, Ca 20%", "motion": "stretches Ca–N"}, {"frequency_cm-1": 456, "symmetry": "B1u (∥ c)", "relative_intensity": 100, "raman_active": false, "kinetic_energy": "N 80%, Ca 20%", "motion": "stretches Ca–N"}, {"frequency_cm-1": 531, "symmetry": "B1g", "relative_intensity": null, "raman_active": true, "kinetic_energy": "N 99%", "motion": "stretches Ca–N"}, {"frequency_cm-1": 533, "symmetry": "B3g", "relative_intensity": null, "raman_active": true, "kinetic_energy": "N 99%", "motion": "stretches Ca–N"}]}}, "structure": {"cell": {"a": 6.533, "b": 14.912, "c": 6.539}, "sites": [["Ca", "4c", 0, 0.0811, 0.25], ["Ca", "4c", 0, 0.4107, 0.25], ["Ca", "8d", 0.25, 0.25, 0], ["P", "4c", 0, 0.8876, 0.25], ["N", "4c", 0, 0.2516, 0.25], ["Se", "4c", 0, 0.6082, 0.25]], "relaxed_in": "r²SCAN", "starting_structure": "a calculated one from the Alexandria database"}, "ground_state": {"method": "r²SCAN", "program": "dft", "energy_above_hull_meV_per_atom": 35, "magnetic_order": "none"}, "notes_on_the_results": {"notes": ["By symmetry, the optical modes are 5Ag + 5B1g + 5B3g, seen in Raman spectra alone; 7B1u + 7B2u + 7B3u, seen in infrared spectra alone; and 3Au, seen in neither.", "The second strongest line, at 455 cm⁻¹, is 100% as strong as the strongest, so a small error could make them change places. No line or strength counts as a value, since the structure is unstable.", "The Born charges, as means over directions and each element's atoms, are 2.35 for Ca, −3.04 for P, −3.88 for N and −2.51 for Se. A line's dipole needn't follow from the mean Born charges, since their principal values run from 1.81 to 2.69 for Ca.", "An imaginary frequency means that in r²SCAN the crystal would distort along that vibration. Moving the atoms along the vibration at 30i cm⁻¹ would lower the space group to Cmc2_1."]}, "run_times": {"this_property": ["r²SCAN DFPT Γ-point phonons, permittivity and Born charges with their ground state (14 atoms, 90 k-points, further k-points of its own for the field's response): 54 s on 16 vCPUs (AMD EPYC).", "r²SCAN DFPT Γ-point phonons with their ground state (14 atoms, 288 k-points): 46 s on 16 vCPUs (AMD EPYC).", "Together these used 27 vCPU-minutes."]}}